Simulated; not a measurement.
{"formula": "ScNiRuAl", "space_group": "F-43m", "property": "Bader charges", "method": {"name": "r²SCAN, with Bader's analysis of the density", "program": "our DFT code", "known_error": "In our tests on over 100 crystals, our DFT code's and VASP's mean charges of an element differed by 0.01 e in the median, and by about 0.3 e at most, in perchlorates, where our DFT code's match a calculation with all the electrons."}, "notes": ["A Bader charge is not an oxidation state: in a salt it's usually smaller, and in an alloy it also counts how the atoms share the space.", "Our own script averages the atoms' charges, and gives any maximum of the density on a bond between two like atoms of a non-metal or metalloid to those atoms.", "Electrons between the atoms, as in an electride, count as an atom's unless the density has a maximum there."], "values": {"mean_charges_e": {"Sc": 1.51, "Ni": -1.04, "Ru": -1.99, "Al": 1.52}, "mean_basin_volumes_Å3": {"Sc": 9.4, "Ni": 16.3, "Ru": 23.1, "Al": 7.7}}, "structure": {"cell": {"a": 6.09}, "sites": [["Sc", "4a", 0, 0, 0], ["Ni", "4c", 0.25, 0.25, 0.25], ["Ru", "4d", 0.75, 0.75, 0.75], ["Al", "4b", 0.5, 0.5, 0.5]], "relaxed_in": "r²SCAN", "starting_structure": "a calculated one from the Open Quantum Materials Database"}, "ground_state": {"method": "r²SCAN", "program": "our DFT code", "energy_above_hull_meV_per_atom": 8, "magnetic_order": "none"}, "run_times": {"this_property": ["Our DFT code, r²SCAN single point with Bader charges (4 atoms, 16×16×16 k-mesh): 15 s on 4 vCPUs (AMD EPYC)."]}}